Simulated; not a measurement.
{"fragment": "cyclo[C(C(CH)(CH3))CCHC(CH3)(O)CHCH]", "formula": "C10H10O", "face": "Ru(10-11)", "about": "Part of a network of reactions for the thermal atomic layer deposition of Ru on itself. The slab was cut from the crystal at rev-vdW-DF2's lattice (a = 2.711, c = 4.276 Å), and is 6.5 Å thick, with its lowest 50% of atoms held. In rev-vdW-DF2 its surface energy is 10% above that of the lowest face that was tried, (0001). In rev-vdW-DF2's tests of this slab with Cl, CO and an adatom, a finer k-mesh than the energies' moved an energy of adsorption by up to 0.02 eV (1.0%), a wider cell (where the site was the same) by 0.008 eV (0.4%), and more held layers by 0.09 eV (4.8%), where the percentages are of those energies' mean size.", "method": "Plane-wave PAW DFT. rev-vdW-DF2 made the structures and vibrations, from starts that learned potentials proposed, and r²SCAN+rVV10, optB88-vdW and RPBE are single points on those structures. optB88-vdW is close kin to rev-vdW-DF2, so their agreement shows little, and RPBE has no dispersion, so it binds large fragments too weakly. A star marks what is adsorbed. Each fragment is alone in its cell on a clean face, where a film that grows is crowded and rough. Energies are electronic, with no zero-point energy unless they say so. The slab is Ru96, with its lowest 48 atoms held, in a cell of 1.59 nm² by 25 Å, with a dipole correction. Its k-mesh is 2×2 shifted for structures and 2×2 shifted for energies, which are extrapolated from a Gaussian smearing of 0.2 eV. Each energy had a search for lower electronic states. rev-vdW-DF2's also tested for a magnet, and the other methods have spin only where it found one. Free molecules and solids were relaxed in rev-vdW-DF2 too, in cells and meshes of their own, and each method has one cutoff for them and the slab. Atoms count as bonded within 1.22 times the sum of their covalent radii plus 0.1 Å, and hollows of different stacking aren't told apart. Wavenumbers are with the slab held still, so by the reduced mass the stretch of a bond to one of its atoms is too low, by up to about half where that atom is much the lighter.", "search": "The learned potential PET-MAD relaxed 112 starts, which were made by docking it at random sites. It then tried 96 changes to the lowest. Another learned potential relaxed 144 more starts. DFT relaxed 4 of the proposed structures.", "known_errors": ["Against 9 binding energies of H, O and small molecules on Ru, Rh and Ir, derived from measurements, the mean absolute error was 0.33 eV (29% of the mean size) in rev-vdW-DF2, 0.49 (43%) in r²SCAN+rVV10, 0.33 (29%) in optB88-vdW and 0.29 (25%) in RPBE. In rev-vdW-DF2, all of them were too strong. RPBE's error is mostly that of NH₃ and two alkanes, which it binds too weakly or not at all. In rev-vdW-DF2, 7 differences between them of over 0.2 eV (0.61 on average) were 25% off, and 100% had the right sign. So rev-vdW-DF2 missed our pass mark (0.2 eV and 25%, with differences under 50% off and 85% right in sign). Trends between faces are barely tested. No measured case had a halogen, a precursor or a large ligand, or was on Mo or a compound.", "A random 75 early fragments were searched again, about three times as hard and from another seed. In rev-vdW-DF2 that found a state over 0.1 eV lower (3% of a mean formation energy) in 6 of them, by at most 0.8 eV. The larger ones among them had had about 50 to 65 starts on PET-MAD, where later ones have 112."], "first_starts_that_became_something_else_on_PET-MAD": {"CH3C(CH)C(CHCH)CCHC(CH3)O*": 6, "cyclo[C(C(CH)(CH3))CCC(CH3)(O)CHCH]* + H*": 5, "[CH][C]([CH3])[C]1[C][CH][C]2([CH3])[O][CH]2[CH]1*": 4, "CH3C(CH)C(CCH)CHCHC(CH3)O*": 3, "others": 14}, "formation_energy_eV": {"reaction": "10 CH4(g) + H2O(g) → cyclo[C(C(CH)(CH3))CCHC(CH3)(O)CHCH]* + 16 H2(g)", "rev-vdW-DF2": 7.18, "r²SCAN+rVV10": 8.14, "optB88-vdW": 7.38, "RPBE": 11.33, "range": "4.15 eV, 49% of their mean size (0.96 eV without RPBE)", "signs": "agree"}, "in_rev-vdW-DF2": {"bonded": "C to 3 Ru; C to 1 Ru (×4); C to 2 Ru (×2); O to 2 Ru", "bonds_to_the_slab_Å": {"C1–Ru(s)": [2.08, 2.21, 2.28], "C3–Ru(s)": [2.14], "C8–Ru(s)": [2.46, 2.47], "C9–Ru(s)": [2.05, 2.12], "C10–Ru(s)": [2.16], "O17–Ru(s)": [2.07, 2.13], "C18–Ru(s)": [2.19], "C20–Ru(s)": [2.21]}, "own_bonds_Å": {"C1–C3": 1.46, "C3–C4": 1.5, "C3–C8": 1.46, "C8–C9": 1.47, "C9–C10": 1.43, "C10–C12": 1.52, "C12–C13": 1.52, "C12–O17": 1.48, "C12–C18": 1.53, "C8–C20": 1.44, "C18–C20": 1.47}, "bader_charge_e": -1.39, "bader_charges_e": {"C1": -0.39, "C3": -0.08, "C4": 0.04, "C8": -0.09, "C9": -0.26, "C10": -0.13, "C12": 0.42, "C13": 0.02, "O17": -0.91, "C18": -0.14, "C20": -0.12}, "work_function_eV": {"clean": 5.2, "with_it": 4.46}, "d_band_centre_of_the_bonded_atoms_when_clean_eV": -1.38, "largest_move_of_a_slab_atom_Å": 0.22, "wavenumbers_cm-1": "115 136 149 166 186 212 227 248 278 303 315 354 401 412 438 466 495 504 535 558 567 582 628 659 691 718 776 797 813 858 898 924 949 976 1010 1025 1034 1045 1098 1152 1199 1224 1260 1283 1294 1342 1349 1353 1390 1422 1423 1426 1434 2813 2912 2937 2977 2980 2995 3007 3013 3021 3041", "poses_and_their_eV_above_it_on_the_structures_mesh": [["C to 3 Ru; C to 1 Ru (×4); C to 2 Ru (×2); O to 2 Ru", 0.0], ["C to 3 Ru; C to 1 Ru (×5); C to 2 Ru; O to 1 Ru", 0.3], ["C to 3 Ru (×2); C to 1 Ru (×5); O to 1 Ru", 0.39], ["C to 3 Ru; H to 1 Ru; C to 1 Ru (×4); C to 2 Ru (×2); O to 2 Ru", 0.45]], "structure_Å": "C1 0.00 0.00 1.54; H2 -0.79 0.60 2.04; C3 1.34 0.10 2.12; C4 1.72 1.09 3.19; H5 1.55 0.66 4.19; H6 2.79 1.36 3.11; H7 1.13 2.01 3.09; C8 2.13 -1.07 1.79; C9 1.28 -2.22 1.43; C10 1.64 -3.54 1.84; H11 0.86 -4.25 2.13; C12 3.02 -3.83 2.41; C13 2.98 -4.23 3.87; H14 2.32 -5.10 4.00; H15 2.59 -3.40 4.48; H16 3.99 -4.49 4.23; O17 3.63 -4.94 1.64; C18 4.01 -2.71 2.07; H19 4.95 -2.82 2.62; C20 3.54 -1.32 1.99; H21 4.15 -0.54 2.45; Ru(s) -1.08 0.89 -0.26; Ru(s) -0.25 -1.59 0.22; Ru(s) 1.52 0.55 0.04; Ru(s) 3.56 -1.17 -0.21; Ru(s) 1.77 -3.33 -0.31; Ru(s) 4.48 -3.67 0.16; Ru(s) 2.64 -5.82 0.04"}, "run_times": ["a search for a fragment's poses with the learned potential PET-MAD (117 atoms): 980 s on 16 vCPUs (Intel Xeon).", "relaxations with a learned potential, and not DFT (117 atoms): 34 s on one shared H100.", "rev-vdW-DF2 relaxation of a slab, 5 runs (96 to 117 atoms): 107 to 611 s each on 16 vCPUs (AMD EPYC, Intel Xeon).", "rev-vdW-DF2 single point on a slab, with a search for lower electronic states, 3 runs (96 to 117 atoms): 45 to 699 s each on 16 vCPUs (AMD EPYC, Intel Xeon).", "r²SCAN+rVV10 single point on a slab, with a search for lower electronic states, 2 runs (96 to 117 atoms): 422 to 949 s each on 16 vCPUs (Intel Xeon).", "optB88-vdW single point on a slab, with a search for lower electronic states, 2 runs (96 to 117 atoms): 58 to 90 s each on 16 vCPUs (AMD EPYC, Intel Xeon).", "RPBE single point on a slab, with a search for lower electronic states, 2 runs (96 to 117 atoms): 39 to 70 s each on 16 vCPUs (AMD EPYC).", "rev-vdW-DF2 force constants of an adsorbate by finite differences in the DFT code, 4 runs (117 atoms): 1,358 to 3,148 s each on 16 vCPUs (AMD EPYC, Intel Xeon)."]}